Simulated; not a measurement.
{"formula": "Rb3VF6", "space_group": "C2/m", "property": "effective masses", "method": {"name": "r²SCAN+U without spin–orbit coupling or phonons, as the bare bands' conductivity masses, averaged over each edge's carriers at 300 K", "program": "The DFT code and BoltzTraP2 26.3.1"}, "notes": ["A carrier's mass is the harmonic mean over directions.", "The distance to the next band is the least at one k-point, among the states within 0.1 eV of the edge.", "A density-of-states mass is that of one band with both spins which would hold as many carriers.", "The moments are held in their order, which a real crystal may have lost at 300 K. Another order, even of nearly the same energy, can halve or double a heavy mass.", "Values are capped at 50 mₑ. A heavier mass is only rough, and the interpolation's noise can make it far too light.", "These masses can depend strongly on the U, and with the same U two codes differed by a quarter in one of our tests. Real carriers in such a crystal may hop as small polarons, which are left out.", "Coordinates of k are in the reciprocal axes of the conventional cell.", "The remaining notes are on the crystal's structure and ground state.", "In our tests on five chlorides and bromides, the gap in r²SCAN with a U was up to 1.5 eV too narrow. We have tested no fluoride, whose gap may be several eV too narrow.", "r²SCAN+U can choose the wrong magnetic order, or give one to a crystal that really has none.", "With a U, an order of the d orbitals can distort a crystal far more than it really does."], "caution": "Some of these results are doubtful; see the notes after them.", "values": {"electron_mass_mₑ": "over 50", "electron_masses_by_direction_mₑ": {"along b": "over 50", "at 18° from a": "over 50", "at 18° from the normal to the ab plane": "over 50"}, "electron_density_of_states_mass_mₑ": 22, "effective_density_of_conduction_states_at_300_K_per_cm3": 2.5e+21, "conduction_bottom_at": "Γ", "distance_to_the_next_conduction_band_of_its_spin_eV": 1.86, "distance_to_the_conduction_bottom_of_the_other_spin_eV": 1.25, "hole_mass_mₑ": "over 50", "hole_masses_by_direction_mₑ": {"along b": "over 50", "at 7° from a": "over 50", "at 7° from the normal to the ab plane": "over 50"}, "hole_density_of_states_mass_mₑ": 21, "effective_density_of_valence_states_at_300_K_per_cm3": 2.5e+21, "valence_top_at": "zone-boundary point k = (1, 0, 0)", "distance_to_the_next_valence_band_of_its_spin_eV": 0.0, "distance_to_the_valence_top_of_the_other_spin_eV": "over 3"}, "structure": {"cell": {"a": 10.83, "b": 6.266, "c": 6.544, "beta": 123.47}, "sites": [["Rb", "2a", 0, 0, 0], ["Rb", "4i", 0.2405, 0, 0.732], ["V", "2d", 0, 0.5, 0.5], ["F", "4i", 0.2973, 0, 0.2128], ["F", "8j", 0.0514, 0.2805, 0.3477]], "relaxed_in": "r²SCAN+U (U = 1 eV on V)", "starting_structure": "a calculated one from the Materials Cloud three-dimensional crystals database, as copied in the data set Massive Atomic Diversity"}, "ground_state": {"method": "r²SCAN+U", "program": "dft", "energy_above_hull_meV_per_atom": 0, "magnetic_order": "ferromagnetic", "kind_of_order_is_decided_in_this_method": false}, "notes_on_the_results": {"notes": ["The conduction band comes within 0.02 eV of its bottom at the zone-boundary point k = (1, 0, 0) too.", "Electrons, whose edge lies at Γ: 210 mₑ along b, 250 at 18° from a and 370 at 18° from the normal to the ab plane, with a harmonic mean of 270. Their band comes within 0.02 eV of that edge at the zone-boundary point k = (1, 0, 0), where the gap counts as direct. Their density-of-states mass, that of one band with both spins which would hold as many carriers as all their valleys do, is 21.7 mₑ. At the edge's own wavevector, the next band of its spin lies 1.86 eV higher. Among the states within 0.1 eV of the edge, that vertical distance is no smaller. The other spin's edge lies about 1.25 eV higher.", "Holes, whose edge lies at the zone-boundary point k = (1, 0, 0): 60 mₑ along b, 79 at 7° from a and 170 at 7° from the normal to the ab plane, with a harmonic mean of 86. Their density-of-states mass, that of one band with both spins which would hold as many carriers as all their valleys do, is 21.2 mₑ. At the edge's own wavevector, the next band of its spin lies 0.08 eV lower. Among the states within 0.1 eV of the edge, that vertical distance falls to zero. The other spin's edge lies about 3.53 eV lower.", "The gap of these bands, 1.88 eV, is well under HSE06's, 3.71, but HSE06 can overstate the gaps of such compounds, so either may be the nearer.", "The remaining notes are on the crystal's structure and ground state.", "The crystal's relaxation moved far from the starting structure.", "The crystal's relaxation began in space group Fm-3m with 10 atoms in the primitive cell, and didn't keep that symmetry.", "The magnetic order is undecided, since the lowest states are too close to rank with confidence."], "on_the_method": {"known_error": "We have no test on magnets or on bands as narrow as its electrons' and holes', whose masses depend strongly on the functional and the U, and whose real carriers often hop as small polarons."}}, "run_times": {"this_property": ["r²SCAN+U single point with band energies, 4 runs (10 atoms, 192 k-points, spin-polarised): from 9 s (bands at 86 k-points) to 25 s (bands at 320 k-points) on 16 vCPUs (AMD EPYC), summing to 66 s.", "BoltzTraP2, band interpolation and Boltzmann transport (10 atoms, 3 bands, 94 irreducible k-points): 3 s on 4 vCPUs (AMD EPYC).", "Together these used 18 vCPU-minutes."]}}